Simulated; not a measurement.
{"formula": "HoRuB4", "space_group": "Pbam", "property": "Mössbauer parameters", "of": {"nucleus": "99Ru"}, "method": {"name": "r²SCAN", "program": "our DFT code", "known_error": "In our tests its isomer shifts missed 11 measured ones by 0.06 mm/s on average, of a range of 1.9."}, "notes": ["The parameters are for atoms at rest. Velocities are for the γ ray of 89.4 keV. The coupling is eQVzz, for the excited level's tabulated quadrupole moment Q of +231 mb (Stone, IAEA, INDC(NDS)-0833, 2021).", "The isomer shift is against Ru metal, from the density at the nucleus by a straight line that is fitted to the measured shifts of 11 sites. Four of those are complex ions, which we calculated in salts of our own choice. We haven't compared this nucleus's calculated couplings with measured ones. Any hyperfine field from the 4f moments of Ho is left out.", "The remaining notes are on the crystal's structure and ground state.", "Ho is calculated as trivalent, with its 4f electrons held in the core, so their moment and levels are left out. Its PAW file is pslibrary's, regenerated with an added f projector that was set by agreement with VASP."], "structure": {"cell": {"a": 5.928, "b": 11.466, "c": 3.54}, "sites": [["Ho", "4g", 0.1285, 0.15, 0], ["Ru", "4g", 0.1403, 0.4073, 0], ["B", "4h", 0.0242, 0.6917, 0.5], ["B", "4h", 0.1122, 0.5468, 0.5], ["B", "4h", 0.1362, 0.9699, 0.5], ["B", "4h", 0.2111, 0.8145, 0.5]], "relaxed_in": "r²SCAN", "starting_structure": "a calculated one from the Materials Project"}, "values": {"sites": {"Ru": {"isomer_shift_mm_per_s": -0.23, "quadrupole_coupling_mm_per_s": 0.4, "Vzz_1e21_V_per_m2": 5.22, "asymmetry": 0.47, "Vzz_axis": "along c"}}}, "ground_state": {"method": "r²SCAN", "program": "our DFT code", "energy_above_hull_meV_per_atom": 0, "magnetic_order_without_4f_moments": "none"}, "notes_on_the_results": {"notes": ["By Löwdin's projections, Ru's d orbitals hold 7.07 electrons, and dxy + dx²−y² − (dxz + dyz)/2 − dz² is +0.29, with z along the axis of Vzz. These counts move charge from anions to cations, so they compare only between sites with like neighbours, and to about 0.03 electron. A positive imbalance makes Vzz more positive, but uneven p orbitals, which aren't counted, often outweigh it."]}, "run_times": {"this_property": ["Our DFT code, r²SCAN single point with electric field gradients, 2 runs (24 atoms): 11 s (360 k-points) and 18 s (810 k-points) on 16 vCPUs (AMD EPYC).", "Our DFT code, r²SCAN single point (24 atoms, 360 k-points): 17 s on 16 vCPUs (AMD EPYC).", "Together these used 12 vCPU-minutes."]}}